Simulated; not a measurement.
{"film": "amorphous Ga–Zn oxide (Ga:Zn = 2:1)", "defect": "one H in an oxygen vacancy", "method": "Plane-wave PAW DFT in VASP 6.6.1, with the potentials In_d, Ga_d_GW, Zn, O and H, at 450 eV, in a periodic amorphous cell of about 72 metal atoms, made self-consistent at the one k-point (¼, ¼, ¼). Each run begins with a rough one in PBEsol, which in a charged cell gives a BRMIX warning, as it starts from neutral atoms. Every run is a single point at a structure that r²SCAN relaxed in our DFT code, in a cell that a learned potential had quenched. A defect's structure is a minimum from a search about one site. It needn't be the lowest there, nor its charge the stable one. The cell has one defect for about 100 O, and a uniform background cancels any charge. Its O are matched to the perfect film's by the least movement, which also names any vacant site, and a distance from the defect is from the nearest of that site and its H. r²SCAN and LAK are meta-GGAs, and HSE06 is a screened hybrid. A quadrupole coupling, as NMR sees it, is C_Q = eQV_zz/h, where V_zz is the largest principal value in size of the electric field gradient at the nucleus, with the atoms at rest and no spin. η is that tensor's asymmetry, from 0 to 1, and near 1 the sign of C_Q means little. Q is 2.85783 for ²H, −25.58 for ¹⁷O, 772 for ¹¹⁵In, 107 for ⁷¹Ga and 122 for ⁶⁷Zn, in mb (Pyykkö, Mol. Phys. 116, 1328, 2018), the last good to 8%. The cores are frozen, so their polarisation is left out. The atoms described are any H, any hydroxyl's O, the nearest metal to any H on metal and, where electrons are trapped, the nearby metal or pair of metals whose spheres gain most s electrons in r²SCAN. Beside an H, those must also match the metals that hold the electrons in our DFT code. If that leaves no O or no metal, the most changed one is added, which is that within 4 Å whose 1s level the defect moves most, up or down. In, Ga and Zn count as bonded to O within 2.65, 2.35 and 2.5 Å, and to H within 2.45, 2.2 and 2.25, and H to O within 1.3.", "film's_making": "The film is modelled by 8 cubic, periodic and stoichiometric cells of 168 atoms, with no surface and no hydrogen of their own. A learned potential cooled each from a melt, at 10 K/ps from 1,900 to 700 K, at no pressure. r²SCAN relaxed the cells to zero pressure, though a cube keeps a shear stress of about 1 GPa, and aged them: it put a vacancy (neutral, and +2) or a proton at each O, or a hydride beside each metal atom, relaxed, undid that and relaxed again, and kept any form that was over 0.04 eV lower with no O–O or metal–metal bond. A wider search can still find lower ones. A sputtered or ALD film isn't made so, and its structure may differ.", "known_errors": "Against PySCF's r²SCAN with all electrons in 11 small molecules, the gradients at In, Ga and Zn were on average 10 to 12% too small with the usual potentials, and 2 to 4% with semicore ones, which free the next s and p shells. With either they were about 4% too small at O, and 3% too large at H. In four cells of amorphous InGaZnO₄, semicore potentials raised In's by 10%, Ga's by 9% and Zn's by 4%. No value here is corrected for that. In five defects' cells with the usual potentials, a cutoff of 600 eV or four k-points moved an element's in r²SCAN by under 1% on average. No larger cell was tried, and no second code has repeated a film.", "lab_check": "Against seven measured couplings of Zn, Ga and O in crystalline oxides and hydroxides, r²SCAN's median miss was 20%, which misses our bar of 15%, LAK's 20% and HSE06's 18%. r²SCAN's were 20 to 26% too small at three Ga, 43% at the one Zn, and up to 17% too large at three O. With semicore potentials, which we tried afterwards, its median miss was 18%. We found none at In or H, or in a film.", "series": "Quadrupole couplings: single H atoms in oxygen vacancies in amorphous Ga–Zn oxide (Ga:Zn = 2:1)", "cell": {"name": "cell 4, site 161", "atoms_with_no_defect": "Ga48 Zn24 O96", "side_Å": 12.8, "film's_density_g/cm³": 5.08}, "charge": "+1", "hydrogen_is": "H on metal", "metals_about_the_vacant_site_in_the_perfect_film": "Ga2Zn", "atoms_within_4_Å_of_the_defect_or_described_below,_by_their_numbers_in_this_cell,_xyz_in_Å": "the vacant site: -1.08 0.52 0.66; H 167: 0.00 0.00 0.00; Ga 42: -0.88 -0.88 -0.90; Zn 66: 2.03 -0.39 -0.13; O 121: 1.57 0.92 1.18; Zn 69: -3.34 1.22 1.23; Ga 30: 0.40 1.17 2.53; O 111: -2.28 0.07 -1.62; Ga 39: -0.95 3.14 0.49; O 86: -0.67 -0.22 3.18; O 78: -0.66 2.62 2.25; O 145: -1.05 -2.49 -0.10; O 132: 1.89 0.73 -1.82; O 80: -0.13 2.59 -1.05; O 165: -2.77 2.80 0.42; O 74: -0.02 -1.32 -2.56; O 144: -4.04 -0.41 0.50; Zn 56: -1.51 1.77 -2.23; O 149: 1.95 -2.47 1.03; Ga 6: 0.85 0.20 -3.24; Ga 21: 1.65 2.55 -1.58; O 77: -3.54 0.95 3.15; O 95: 3.03 -1.66 -1.30; Ga 8: -4.04 -0.34 -1.38; O 143: -2.54 -2.40 2.46; Ga 24: -2.15 0.43 4.24; Ga 45: -1.18 -3.24 1.63; Zn 55: 2.68 2.55 1.29; Ga 14: -4.00 -2.05 1.37", "about_this_form": ["The perfect film here is a lower form of the cell, to which the search for this defect led."], "nuclei": [{"nucleus": "²H of atom 167", "is": "an H on metal", "neighbours_(and_how_many_O_each_metal_has)": "Ga at 1.54 Å (3 O), Zn at 2.07 Å (4 O); nearest O at 2.17 and 2.71 Å", "C_Q_MHz": {"r²SCAN": 0.075, "LAK": 0.079, "HSE06": 0.075}, "η": {"r²SCAN": 0.23, "LAK": 0.22, "HSE06": 0.25}}, {"nucleus": "¹⁷O of atom 165", "is": "the most changed O within 4 Å", "neighbours_(and_how_many_O_each_metal_has)": "Ga at 1.85 Å (4 O), Zn at 1.87 Å (3 O), Zn at 1.96 Å (4 O)", "from_the_defect_Å": 2.86, "in_the_perfect_film": "Ga at 1.84 Å (4 O), Zn at 1.91 Å (4 O), Zn at 1.94 Å (4 O)", "moved_from_there_Å": 0.07, "in_the_perfect_film_in_r²SCAN": {"C_Q_MHz": 5.19, "η": 0.35}, "C_Q_MHz": {"r²SCAN": 5.96, "LAK": 5.73, "HSE06": 6.07}, "η": {"r²SCAN": 0.36, "LAK": 0.37, "HSE06": 0.37}}, {"nucleus": "⁷¹Ga of atom 42", "is": "the nearest metal to an H on metal", "neighbours": "O at 1.81, 1.84 and 1.91 Å; H at 1.54 Å; nearest metal Zn at 3.03 Å", "from_the_defect_Å": 1.54, "in_the_perfect_film": "O at 1.81, 1.83, 1.85 and 2.00 Å; nearest metal Zn at 2.97 Å", "moved_from_there_Å": 0.34, "in_the_perfect_film_in_r²SCAN": {"C_Q_MHz": 36.6, "η": 0.31}, "C_Q_MHz": {"r²SCAN": 26.6, "LAK": 26.6, "HSE06": 27.4}, "η": {"r²SCAN": 0.46, "LAK": 0.45, "HSE06": 0.45}}], "other_atoms_within_4_Å": {"columns": "the atom (and its neighbours), its distance from the defect in Å, C_Q in MHz in the perfect film in r²SCAN, the same here in r²SCAN, LAK and HSE06, and η here in r²SCAN", "rows": ["Zn 66 (4 O and 1 H, was 3 O) 2.07 44.9 37.1 37.8 37.1 0.76", "O 121 (GaZn2) 2.17 6.32 6.08 5.82 6.19 0.77", "Zn 69 (3 O, was 4 O) 2.44 -17.3 53.5 54.4 53.9 0.37", "Ga 30 (4 O, was 5 O) 2.47 12.6 14.7 14.8 15.5 0.66", "O 111 (Ga2Zn) 2.62 5.27 5.24 4.87 5.43 0.41", "Ga 39 (4 O) 2.63 22.5 18.5 18.5 19.2 0.61", "O 86 (Ga3) 2.66 7.17 6.21 5.90 6.34 0.39", "O 78 (Ga2Zn) 2.67 5.41 5.09 4.78 5.26 0.20", "O 145 (Ga3) 2.71 5.05 5.32 4.98 5.53 0.36", "O 132 (Ga2Zn) 2.73 4.30 4.43 4.16 4.59 0.62", "O 80 (Ga2Zn) 2.80 5.81 5.85 5.47 6.01 0.80", "O 74 (Ga3) 2.88 5.36 4.53 4.26 4.69 0.17", "O 144 (Ga2Zn) 3.11 5.11 5.36 4.95 5.54 0.33", "Zn 56 (4 O) 3.18 -14.3 -15.3 -15.5 -15.9 0.41", "O 149 (Ga2Zn, was Ga2) 3.32 4.71 5.25 4.98 5.38 0.33", "Ga 6 (4 O) 3.36 -14.0 -14.1 -14.2 -14.9 0.53", "Ga 21 (4 O) 3.42 18.4 21.0 20.9 21.5 0.51", "O 77 (Ga2Zn) 3.53 6.37 6.58 6.15 6.79 0.48", "O 95 (GaZn3) 3.69 1.20 -1.38 -1.31 -1.42 0.66", "Ga 8 (4 O) 3.70 -7.6 11.3 11.3 11.8 0.93", "O 143 (Ga2Zn) 3.73 4.19 3.67 3.47 3.79 0.74", "Ga 24 (4 O) 3.74 18.0 19.4 19.2 20.0 0.94", "Ga 45 (4 O) 3.81 26.1 28.3 28.3 29.4 0.63", "Zn 55 (4 O) 3.91 26.1 23.5 23.9 23.8 0.54", "Ga 14 (4 O) 3.96 11.1 9.2 9.3 9.6 0.55"]}, "run_times": ["r²SCAN ground state, with core levels and field gradients, in VASP, 2 runs (168 atoms): 499 to 548 s each on 16 vCPUs (Intel Xeon).", "LAK ground state, with core levels and field gradients, in VASP (168 atoms): 460 s on 16 vCPUs (Intel Xeon).", "HSE06 ground state, with core levels and field gradients, in VASP (168 atoms): 4,123 s on 16 vCPUs (AMD EPYC)."]}